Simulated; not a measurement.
{"formula": "Sc6SiS5", "space_group": "C2/m", "property": "Bader charges", "method": {"name": "r²SCAN, with Bader's analysis of the density", "program": "our DFT code", "known_error": "In our tests on over 100 crystals, our DFT code's and VASP's mean charges of an element differed by 0.01 e in the median, and by about 0.3 e at most, in perchlorates, where our DFT code's match a calculation with all the electrons."}, "notes": ["A Bader charge is not an oxidation state: in a salt it's usually smaller, and in an alloy it also counts how the atoms share the space.", "Our own script averages the atoms' charges, and gives any maximum of the density on a bond between two like atoms of a non-metal or metalloid to those atoms.", "Electrons between the atoms, as in an electride, count as an atom's unless the density has a maximum there."], "structure": {"cell": {"a": 6.442, "b": 11.165, "c": 6.446, "beta": 109.47}, "sites": [["Sc", "4i", 0.2467, 0, 0.7549], ["Sc", "8j", 0.2464, 0.1638, 0.247], ["Si", "2a", 0, 0, 0], ["S", "2d", 0, 0.5, 0.5], ["S", "4g", 0, 0.3332, 0], ["S", "4h", 0, 0.1681, 0.5]], "relaxed_in": "r²SCAN", "starting_structure": "a calculated one from the Alexandria database"}, "values": {"mean_charges_e": {"Sc": 1.63, "Si": -2.0, "S": -1.56}, "mean_basin_volumes_Å3": {"Sc": 10.9, "Si": 27.9, "S": 25.1}}, "ground_state": {"method": "r²SCAN", "program": "our DFT code", "energy_above_hull_meV_per_atom": 3, "magnetic_order": "none"}, "run_times": {"this_property": ["Our DFT code, r²SCAN single point with Bader charges (12 atoms, 8×8×8 k-mesh): 13 s on 16 vCPUs (AMD EPYC)."]}}